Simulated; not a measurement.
{"formula": "Y3AlC3", "space_group": "Pmma", "property": "surface energy and work function", "of": {"face": "(0 0 1)", "terminations": ["C, with 2 Y at 0.10 Å beneath it as cut", "2 C, with Y at 0.23 Å beneath it as cut"]}, "method": {"name": "r²SCAN+rVV10 on a slab", "program": "dft", "known_error": "In our r²SCAN tests, work functions were 0.2 eV too low on average and up to 0.7 (37 faces of 16 crystals), and five elements' mean surface energies within 21% of measurement; compounds' are untested."}, "notes": ["The surface stress is rough: in our test on one face of a metal, it went from 0.8 to 1.9 N/m with the mesh and the thickness.", "Layers, chains or molecules can stay where the learned potential left them, with forces under the limit, so the outer atoms' moves are unsure.", "The cut breaks 12.0 Y–C (2.35 to 2.48 Å) bonds per nm², for the two new faces together.", "The slab's two sides differ, so its energy and stress are their means, and any pair of numbers is in the order of the terminations.", "The slab is bare and stoichiometric. A learned potential (PET-OMat) chose its cut and starting positions, from which r²SCAN+rVV10 relaxed it, with its middle held. A reconstruction may have been missed, and no other thickness was tried."], "structure": {"cell": {"a": 7.03, "b": 3.566, "c": 9.96}, "sites": [["Y", "2e", 0.25, 0, 0.0426], ["Y", "4j", 0.0089, 0.5, 0.3013], ["Al", "2e", 0.25, 0, 0.4934], ["C", "2e", 0.25, 0, 0.2915], ["C", "4j", 0.0087, 0.5, 0.9343]], "relaxed_in": "r²SCAN+rVV10", "starting_structure": "a calculated one from the Materials Project", "slab": {"atoms": 28, "thickness_A": 19.9, "surface_cell": {"a": 3.57, "b": 7.03, "gamma": 90.0}}}, "values": {"mean_surface_energy_J_per_m2": 1.67, "work_function_eV": [3.42, 4.25], "mean_tensile_surface_stress_averaged_over_directions_N_per_m": 1.1, "outer_atoms_move_out_from_slab_middle_A": [{"C": -0.05}, {"C": -0.01}]}, "ground_state": {"method": "r²SCAN+rVV10", "program": "dft", "energy_above_hull_meV_per_atom": 0, "magnetic_order": "none"}, "notes_on_the_results": {"notes": ["Another cut of this face gives 1.73 J/m², as the mean of its two sides."]}, "run_times": {"this_property": ["The learned potential PET-OMat, first guess at the structure, which DFT may not use (14 atoms): 9 s on 4 vCPUs (Intel Xeon).", "The learned potential PET-OMat, screening and relaxations of candidate slabs, 4 runs: from 72 s (at most 112 atoms, 1 face) to 7.0 min (at most 112 atoms, 14 faces) on 16 vCPUs, summing to 11 min.", "r²SCAN+rVV10 relaxation in a fixed cell, 4 runs (cell with vacuum): from 38 s (28 atoms, 66 k-points, 5 steps) to 66 s (70 atoms, 16 k-points, 7 steps) on 16 vCPUs (AMD EPYC), summing to 3.5 min.", "r²SCAN+rVV10 single point, 5 runs: from 19 s (14 atoms, 896 k-points) to 84 s (70 atoms, 36 k-points, cell with vacuum) on 16 vCPUs (AMD EPYC), summing to 3.9 min.", "r²SCAN+rVV10 single point (14 atoms, 936 k-points): 72 s on 4 vCPUs (AMD EPYC).", "r²SCAN+rVV10 single point (14 atoms, 960 k-points): 3 s on one H100 GPU.", "Together these used 5.1 vCPU-hours and 3 s of an H100.", "These runs were for 4 cuts of its faces together."]}}